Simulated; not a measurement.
{"material": "amorphous Ga₁O₁.₀₉N₀.₂₇ on InP", "family": "amorphous insulators on silicon, germanium and other cubic channels", "design": {"channel": "InP", "host": "Ga", "guest": null, "share": 0.2, "nitrogen": 0.2}, "what": "one periodic stack of amorphous Ga₁O₁.₀₉N₀.₂₇ and InP(001), with two interfaces", "formula": "Ga75In48N23O90P40", "method": "A stack is periodic, with two abrupt interfaces on InP(001), and has no native oxide, interlayer, hydrogen or fixed charge. Both of the channel's faces end in In. The insulator has just enough extra anions to take the electrons of the faces' cut bonds. The insulator was melted and quenched between the faces by the learned potential PET-MAD, with every mass set to 25 u, under restraints that keep the channel whole, its back bonds free of anions, the anions apart and the film unpolarised. Then r²SCAN relaxed it for up to about eight steps at one k-point, with the channel's inner planes held, and lined up the two sides by the potentials at their atoms. The insulator's edges are medians over 6 cells of the glass alone, which PET-MAD quenched and r²SCAN relaxed. They are from PBE0 with 1/ε∞ of exact exchange, in one snapshot of PET-MAD's zero-point and 300 K vibrations. The channel's edges are HSE06's at r²SCAN's lattice, with the valence edge raised as spin–orbit coupling raises r²SCAN's. The code is our DFT code, but for the channel's lattice and spin–orbit shift and the glass's ε∞, which are VASP's.", "check_against_measurements": {"summary": "This method failed its check, against internal photoemission from one group on 12 channels and photoemission from seven groups on silicon. Between channels, a change in the insulator's conduction edge over the channel's valence edge was 0.68 eV off (root mean square), where 0.5 was allowed and predicting no change gives 0.70. A change of insulator was 0.69 eV off for electrons, against 0.64, and 0.87 for holes, against 0.92. Without silica, both were about twice as far off as predicting no change. Against internal photoemission, the conduction edges of insulators other than silica lay 0.5 eV too low on silicon, on average, and 0.5 eV too high on germanium. Barriers for holes were 0.7 eV too high on average, and Al₂O₃'s and HfO₂'s on silicon 0.9 to 2.3 eV too high. Nine of the alloy channels weren't compared, SiGe among them. The channel's gap, which the barrier for electrons subtracts, is unchecked, as are the density, the permittivity and the bonds.", "properties": {}}, "caveats": ["The potential feels no long-range field, and it sets where the ions near the interface end up, and so the interface's dipole. Melting eight pairs again in r²SCAN moved their mean barriers by up to 0.7 eV, and the standard errors leave that out.", "A stack has a gap if r²SCAN gives it over 0.3 eV at its one k-point. The others are averaged in, and the mean is unsound if they are the majority.", "By our own rule, a cell is partly crystallised if its cations' strongest Bragg peak is over half a perfect crystal's. Glassy ones have 0.15 to 0.4 of it, and some lie between.", "The hybrid's gaps of these glasses can miss those of real films by about 2 eV either way. Silica's is 9.9 eV against a measured 8.9 (Afanas'ev and Stesmans, 2000)."], "this_stack": {"electron_barrier_ev": 0.862, "hole_barrier_ev": 1.443, "r2scan_gap_at_one_k_point_ev": 1.159}, "mean_of_all_stacks": {"electron_barrier_ev": 0.614, "hole_barrier_ev": 1.69, "percent_with_a_gap": 100.0}, "partly_crystallised": false, "strongest_bragg_peak_of_the_cations": 0.171, "mean_atom_of_the_channel_faces": {"bonds_to_insulator_anions": 2.312, "bonds_to_insulator_cations": 0.5, "bonds_along_the_face": 0.0, "share_with_under_four_bonds": 0.0}, "largest_force_left_ev_angstrom": 0.034, "quench_ps": 14.7, "structure_from_learned_potential": {"lattice_angstrom": [[11.81, 0.0, 0.0], [0.0, 11.81, 0.0], [0.0, 0.0, 33.585]], "sites_fractional": [["In", 0.0125, 0.0138, 0.444], ["In", 0.2579, 0.2537, 0.4406], ["In", 0.0161, 0.4875, 0.4307], ["In", 0.247, 0.7435, 0.4432], ["In", 0.5218, 0.9988, 0.4406], ["In", 0.7811, 0.2657, 0.4329], ["In", 0.4856, 0.4783, 0.428], ["In", 0.7927, 0.7339, 0.4547], ["P", 0.1407, 0.3667, 0.3898], ["P", 0.3829, 0.12, 0.3986], ["P", 0.1245, 0.875, 0.4007], ["P", 0.3723, 0.6288, 0.3953], ["P", 0.6381, 0.3759, 0.3912], ["P", 0.8851, 0.1175, 0.3938], ["P", 0.6492, 0.8615, 0.4023], ["P", 0.8813, 0.6233, 0.3966], ["In", 0.0027, 0.2478, 0.3502], ["In", 0.2529, 0.0007, 0.3542], ["In", 0.0017, 0.7545, 0.3529], ["In", 0.2542, 0.5047, 0.3493], ["In", 0.5003, 0.2467, 0.3524], ["In", 0.7485, 0.9951, 0.3533], ["In", 0.509, 0.7571, 0.3548], ["In", 0.7545, 0.5078, 0.3499], ["P", 0.125, 0.125, 0.3077], ["P", 0.375, 0.375, 0.3077], ["P", 0.125, 0.625, 0.3077], ["P", 0.375, 0.875, 0.3077], ["P", 0.625, 0.125, 0.3077], ["P", 0.875, 0.375, 0.3077], ["P", 0.625, 0.625, 0.3077], ["P", 0.875, 0.875, 0.3077], ["In", 0.0, 0.0, 0.2637], ["In", 0.25, 0.25, 0.2637], ["In", 0.0, 0.5, 0.2637], ["In", 0.25, 0.75, 0.2637], ["In", 0.5, 0.0, 0.2637], ["In", 0.75, 0.25, 0.2637], ["In", 0.5, 0.5, 0.2637], ["In", 0.75, 0.75, 0.2637], ["P", 0.125, 0.375, 0.2198], ["P", 0.375, 0.125, 0.2198], ["P", 0.125, 0.875, 0.2198], ["P", 0.375, 0.625, 0.2198], ["P", 0.625, 0.375, 0.2198], ["P", 0.875, 0.125, 0.2198], ["P", 0.625, 0.875, 0.2198], ["P", 0.875, 0.625, 0.2198], ["In", 0.0, 0.25, 0.1758], ["In", 0.25, 0.0, 0.1758], ["In", 0.0, 0.75, 0.1758], ["In", 0.25, 0.5, 0.1758], ["In", 0.5, 0.25, 0.1758], ["In", 0.75, 0.0, 0.1758], ["In", 0.5, 0.75, 0.1758], ["In", 0.75, 0.5, 0.1758], ["P", 0.125, 0.125, 0.1319], ["P", 0.375, 0.375, 0.1319], ["P", 0.125, 0.625, 0.1319], ["P", 0.375, 0.875, 0.1319], ["P", 0.625, 0.125, 0.1319], ["P", 0.875, 0.375, 0.1319], ["P", 0.625, 0.625, 0.1319], ["P", 0.875, 0.875, 0.1319], ["In", 0.0052, 0.9989, 0.0872], ["In", 0.2492, 0.2503, 0.0881], ["In", 0.008, 0.4948, 0.0869], ["In", 0.248, 0.7505, 0.0866], ["In", 0.4986, 0.0068, 0.0871], ["In", 0.7564, 0.2405, 0.0873], ["In", 0.5007, 0.5005, 0.0873], ["In", 0.7583, 0.7396, 0.0883], ["P", 0.1382, 0.3758, 0.042], ["P", 0.3871, 0.1479, 0.0424], ["P", 0.1426, 0.8916, 0.0401], ["P", 0.3679, 0.6179, 0.0415], ["P", 0.6361, 0.3762, 0.0446], ["P", 0.8793, 0.1145, 0.0404], ["P", 0.6259, 0.8684, 0.0477], ["P", 0.8928, 0.6293, 0.0433], ["In", 0.0033, 0.256, 0.9999], ["In", 0.2852, 0.0138, 0.9963], ["In", 0.0146, 0.775, 0.9963], ["In", 0.2765, 0.4929, 0.9865], ["In", 0.4973, 0.2965, 0.9949], ["In", 0.7742, 0.9525, 0.0031], ["In", 0.4848, 0.763, 0.0054], ["In", 0.7831, 0.4785, 0.0041], ["Ga", 0.9045, 0.102, 0.5419], ["N", 0.4004, 0.0997, 0.7466], ["O", 0.543, 0.4972, 0.4867], ["O", 0.9706, 0.5098, 0.5323], ["N", 0.7366, 0.2161, 0.8965], ["O", 0.0549, 0.3381, 0.6586], ["O", 0.9358, 0.6072, 0.9248], ["O", 0.5058, 0.8044, 0.638], ["Ga", 0.8039, 0.6867, 0.94], ["Ga", 0.2021, 0.936, 0.9087], ["Ga", 0.5522, 0.665, 0.6159], ["O", 0.366, 0.9241, 0.5473], ["O", 0.2185, 0.4998, 0.7961], ["O", 0.6614, 0.1177, 0.7389], ["N", 0.8851, 0.7577, 0.6685], ["Ga", 0.3311, 0.4134, 0.8156], ["O", 0.8142, 0.7992, 0.7879], ["O", 0.457, 0.9024, 0.8141], ["O", 0.2589, 0.298, 0.6863], ["O", 0.2468, 0.0055, 0.7922], ["O", 0.9459, 0.2239, 0.8665], ["O", 0.643, 0.6584, 0.8099], ["Ga", 0.6957, 0.194, 0.7901], ["Ga", 0.8602, 0.9534, 0.7869], ["O", 0.9086, 0.0272, 0.5875], ["O", 0.4052, 0.342, 0.4583], ["O", 0.5218, 0.1645, 0.9557], ["O", 0.8988, 0.7819, 0.5776], ["O", 0.9885, 0.5459, 0.6149], ["N", 0.5495, 0.0067, 0.5082], ["O", 0.5083, 0.3005, 0.7521], ["Ga", 0.0391, 0.2725, 0.488], ["O", 0.7094, 0.6716, 0.6284], ["N", 0.6655, 0.7735, 0.7157], ["O", 0.2723, 0.758, 0.5054], ["Ga", 0.1593, 0.1131, 0.5609], ["N", 0.5724, 0.1411, 0.8217], ["N", 0.8675, 0.9918, 0.729], ["O", 0.3186, 0.2676, 0.7965], ["Ga", 0.019, 0.6942, 0.5971], ["Ga", 0.4829, 0.362, 0.5056], ["O", 0.3267, 0.8545, 0.8926], ["Ga", 0.3663, 0.7967, 0.8414], ["N", 0.1337, 0.8466, 0.7202], ["O", 0.3814, 0.4244, 0.5425], ["Ga", 0.7351, 0.7654, 0.84], ["O", 0.4702, 0.4853, 0.807], ["Ga", 0.0597, 0.5021, 0.6638], ["N", 0.2383, 0.7643, 0.8136], ["Ga", 0.0538, 0.6354, 0.5078], ["Ga", 0.6343, 0.8843, 0.53], ["Ga", 0.1866, 0.4398, 0.8931], ["Ga", 0.834, 0.1153, 0.8622], ["O", 0.1188, 0.733, 0.6361], ["O", 0.5609, 0.5793, 0.5697], ["Ga", 0.5401, 0.8437, 0.693], ["O", 0.7535, 0.5999, 0.4954], ["Ga", 0.8898, 0.3278, 0.6512], ["Ga", 0.0414, 0.991, 0.7266], ["N", 0.911, 0.3633, 0.4683], ["Ga", 0.4058, 0.1153, 0.9167], ["O", 0.7697, 0.9475, 0.6488], ["O", 0.5271, 0.2282, 0.5288], ["Ga", 0.0013, 0.423, 0.5777], ["O", 0.1269, 0.5976, 0.4625], ["N", 0.1046, 0.5754, 0.8749], ["O", 0.4084, 0.8585, 0.7257], ["Ga", 0.4572, 0.1902, 0.79], ["O", 0.7986, 0.2853, 0.7459], ["Ga", 0.2346, 0.1489, 0.7682], ["N", 0.9032, 0.3848, 0.9696], ["Ga", 0.6102, 0.6017, 0.5194], ["O", 0.7194, 0.4015, 0.5365], ["O", 0.1334, 0.1267, 0.7237], ["O", 0.6503, 0.503, 0.7388], ["Ga", 0.902, 0.0428, 0.6405], ["O", 0.1334, 0.0377, 0.8737], ["O", 0.7019, 0.5833, 0.9613], ["O", 0.5496, 0.755, 0.5151], ["O", 0.5156, 0.7161, 0.9456], ["Ga", 0.6353, 0.1088, 0.9218], ["Ga", 0.8167, 0.6134, 0.6654], ["O", 0.4039, 0.2455, 0.8888], ["O", 0.8405, 0.4226, 0.8855], ["Ga", 0.8023, 0.4388, 0.7326], ["N", 0.5787, 0.4751, 0.8864], ["Ga", 0.4617, 0.4485, 0.5916], ["O", 0.996, 0.4348, 0.8184], ["O", 0.9558, 0.9889, 0.5056], ["N", 0.4751, 0.0575, 0.6007], ["Ga", 0.5376, 0.5832, 0.8441], ["O", 0.6572, 0.1545, 0.4527], ["Ga", 0.886, 0.2905, 0.9167], ["Ga", 0.0855, 0.6815, 0.9169], ["O", 0.564, 0.9934, 0.6753], ["Ga", 0.4133, 0.8311, 0.5036], ["Ga", 0.8059, 0.143, 0.7192], ["O", 0.6729, 0.8902, 0.5839], ["O", 0.9554, 0.7463, 0.4896], ["O", 0.4308, 0.5669, 0.6277], ["Ga", 0.7919, 0.8662, 0.7019], ["Ga", 0.168, 0.629, 0.8259], ["Ga", 0.0204, 0.4933, 0.9586], ["Ga", 0.1243, 0.8006, 0.7753], ["Ga", 0.6422, 0.1397, 0.5055], ["N", 0.0303, 0.9743, 0.6638], ["O", 0.0091, 0.1953, 0.9408], ["O", 0.6972, 0.9166, 0.8379], ["O", 0.1103, 0.7047, 0.5532], ["Ga", 0.5259, 0.1091, 0.7104], ["O", 0.1202, 0.5464, 0.712], ["O", 0.3286, 0.4582, 0.8697], ["O", 0.312, 0.6909, 0.6816], ["Ga", 0.1587, 0.0035, 0.6331], ["O", 0.1021, 0.8301, 0.9286], ["Ga", 0.1144, 0.2769, 0.7082], ["Ga", 0.4012, 0.9074, 0.6107], ["N", 0.1609, 0.4209, 0.9472], ["N", 0.2536, 0.0754, 0.9366], ["Ga", 0.685, 0.6597, 0.7548], ["N", 0.861, 0.8233, 0.9668], ["Ga", 0.5638, 0.9931, 0.8422], ["O", 0.3206, 0.7649, 0.5935], ["Ga", 0.8306, 0.46, 0.5065], ["Ga", 0.9048, 0.8505, 0.5262], ["Ga", 0.2257, 0.8237, 0.5541], ["O", 0.7484, 0.7718, 0.8977], ["Ga", 0.9078, 0.673, 0.7907], ["O", 0.3713, 0.3165, 0.6117], ["N", 0.0573, 0.6511, 0.7836], ["O", 0.8201, 0.1017, 0.8068], ["O", 0.388, 0.4733, 0.7201], ["Ga", 0.9415, 0.5261, 0.8626], ["N", 0.5187, 0.0016, 0.8988], ["O", 0.2921, 0.1702, 0.5387], ["Ga", 0.7861, 0.8129, 0.6162], ["O", 0.7708, 0.1766, 0.5342], ["O", 0.1045, 0.1585, 0.4574], ["Ga", 0.6302, 0.0162, 0.6201], ["Ga", 0.4363, 0.0789, 0.5452], ["O", 0.1498, 0.3656, 0.5807], ["O", 0.0508, 0.3523, 0.7482], ["O", 0.1779, 0.346, 0.4929], ["Ga", 0.1064, 0.0219, 0.8208], ["Ga", 0.2769, 0.837, 0.6963], ["Ga", 0.0793, 0.4946, 0.767], ["O", 0.6748, 0.1668, 0.6124], ["Ga", 0.2231, 0.3072, 0.63], ["O", 0.8952, 0.9847, 0.8802], ["O", 0.0341, 0.1925, 0.5377], ["Ga", 0.2731, 0.5453, 0.6983], ["O", 0.1022, 0.1719, 0.8022], ["Ga", 0.1335, 0.1702, 0.9075], ["Ga", 0.2858, 0.6508, 0.6284], ["N", 0.863, 0.4659, 0.6799], ["O", 0.1503, 0.2968, 0.8731], ["Ga", 0.5061, 0.2188, 0.6204], ["O", 0.8341, 0.5896, 0.7517], ["O", 0.1036, 0.6323, 0.9724], ["O", 0.2159, 0.5105, 0.6438], ["N", 0.0228, 0.9317, 0.787], ["Ga", 0.5794, 0.4185, 0.7762], ["Ga", 0.3849, 0.9555, 0.7697], ["O", 0.4029, 0.8934, 0.9741], ["O", 0.1534, 0.9585, 0.5755], ["O", 0.1735, 0.1535, 0.6153], ["O", 0.8588, 0.6446, 0.8419], ["O", 0.8791, 0.3313, 0.5961], ["O", 0.7637, 0.8541, 0.5023], ["O", 0.4991, 0.2319, 0.6763], ["Ga", 0.7171, 0.2906, 0.5758], ["Ga", 0.0421, 0.2898, 0.83], ["Ga", 0.2559, 0.3326, 0.5403], ["Ga", 0.8221, 0.9062, 0.917], ["Ga", 0.5592, 0.5613, 0.9373], ["Ga", 0.4099, 0.3283, 0.7064], ["O", 0.3945, 0.8698, 0.4519], ["O", 0.6835, 0.3505, 0.8127], ["N", 0.4465, 0.4445, 0.9576], ["O", 0.4698, 0.7047, 0.8655], ["O", 0.8675, 0.18, 0.6689], ["Ga", 0.4624, 0.8572, 0.922], ["O", 0.5829, 0.3523, 0.6015], ["Ga", 0.0367, 0.8096, 0.6752], ["O", 0.2903, 0.9341, 0.6514], ["Ga", 0.697, 0.3644, 0.8692], ["Ga", 0.4403, 0.3876, 0.9022], ["O", 0.7309, 0.0076, 0.9466]]}, "structure_after_r2scan": {"lattice_angstrom": [[11.81, 0.0, 0.0], [0.0, 11.81, 0.0], [0.0, 0.0, 33.585]], "sites_fractional": [["In", 0.999, 0.0134, 0.4453], ["In", 0.242, 0.2537, 0.4422], ["In", 0.0039, 0.4864, 0.4321], ["In", 0.2327, 0.7423, 0.444], ["In", 0.5073, 0.995, 0.4418], ["In", 0.7672, 0.2636, 0.4338], ["In", 0.4737, 0.4786, 0.4286], ["In", 0.774, 0.7345, 0.4552], ["P", 0.1317, 0.3683, 0.3908], ["P", 0.373, 0.1206, 0.4], ["P", 0.1146, 0.8763, 0.4014], ["P", 0.3629, 0.6304, 0.3959], ["P", 0.6285, 0.3779, 0.392], ["P", 0.8761, 0.1186, 0.3943], ["P", 0.6401, 0.8615, 0.4033], ["P", 0.8718, 0.6239, 0.3976], ["In", 0.9989, 0.2452, 0.3506], ["In", 0.2486, 0.9981, 0.3548], ["In", 0.9974, 0.7508, 0.3534], ["In", 0.2506, 0.5017, 0.3497], ["In", 0.496, 0.2434, 0.3532], ["In", 0.7444, 0.9922, 0.3536], ["In", 0.5049, 0.7539, 0.355], ["In", 0.7514, 0.5047, 0.3503], ["P", 0.125, 0.125, 0.3077], ["P", 0.375, 0.375, 0.3077], ["P", 0.125, 0.625, 0.3077], ["P", 0.375, 0.875, 0.3077], ["P", 0.625, 0.125, 0.3077], ["P", 0.875, 0.375, 0.3077], ["P", 0.625, 0.625, 0.3077], ["P", 0.875, 0.875, 0.3077], ["In", 0.0, 0.0, 0.2637], ["In", 0.25, 0.25, 0.2637], ["In", 0.0, 0.5, 0.2637], ["In", 0.25, 0.75, 0.2637], ["In", 0.5, 0.0, 0.2637], ["In", 0.75, 0.25, 0.2637], ["In", 0.5, 0.5, 0.2637], ["In", 0.75, 0.75, 0.2637], ["P", 0.125, 0.375, 0.2198], ["P", 0.375, 0.125, 0.2198], ["P", 0.125, 0.875, 0.2198], ["P", 0.375, 0.625, 0.2198], ["P", 0.625, 0.375, 0.2198], ["P", 0.875, 0.125, 0.2198], ["P", 0.625, 0.875, 0.2198], ["P", 0.875, 0.625, 0.2198], ["In", 0.0, 0.25, 0.1758], ["In", 0.25, 0.0, 0.1758], ["In", 0.0, 0.75, 0.1758], ["In", 0.25, 0.5, 0.1758], ["In", 0.5, 0.25, 0.1758], ["In", 0.75, 0.0, 0.1758], ["In", 0.5, 0.75, 0.1758], ["In", 0.75, 0.5, 0.1758], ["P", 0.125, 0.125, 0.1319], ["P", 0.375, 0.375, 0.1319], ["P", 0.125, 0.625, 0.1319], ["P", 0.375, 0.875, 0.1319], ["P", 0.625, 0.125, 0.1319], ["P", 0.875, 0.375, 0.1319], ["P", 0.625, 0.625, 0.1319], ["P", 0.875, 0.875, 0.1319], ["In", 0.0018, 0.0024, 0.0867], ["In", 0.2472, 0.2512, 0.0882], ["In", 0.0038, 0.4994, 0.0867], ["In", 0.2444, 0.7533, 0.0861], ["In", 0.4963, 0.0082, 0.087], ["In", 0.7528, 0.2439, 0.0871], ["In", 0.4972, 0.5036, 0.087], ["In", 0.7529, 0.7443, 0.088], ["P", 0.1334, 0.3762, 0.0423], ["P", 0.3829, 0.1478, 0.042], ["P", 0.1369, 0.8945, 0.0392], ["P", 0.3618, 0.6198, 0.041], ["P", 0.6288, 0.377, 0.0439], ["P", 0.8742, 0.1185, 0.04], ["P", 0.6181, 0.8691, 0.0464], ["P", 0.8871, 0.6344, 0.0429], ["In", 0.9948, 0.2634, 0.999], ["In", 0.2783, 0.0171, 0.995], ["In", 0.003, 0.7832, 0.9951], ["In", 0.2638, 0.4909, 0.9876], ["In", 0.4868, 0.2969, 0.9947], ["In", 0.7642, 0.9599, 0.0028], ["In", 0.4734, 0.7674, 0.0037], ["In", 0.7713, 0.4869, 0.0042], ["Ga", 0.882, 0.1034, 0.5426], ["N", 0.3734, 0.1081, 0.7471], ["O", 0.5206, 0.5006, 0.488], ["O", 0.9488, 0.5132, 0.5328], ["N", 0.717, 0.2253, 0.8965], ["O", 0.0277, 0.3415, 0.6599], ["O", 0.9176, 0.6151, 0.9245], ["O", 0.4771, 0.808, 0.6388], ["Ga", 0.7859, 0.6957, 0.9392], ["Ga", 0.1838, 0.9442, 0.9088], ["Ga", 0.5249, 0.6691, 0.6165], ["O", 0.3425, 0.928, 0.5482], ["O", 0.1968, 0.5031, 0.7968], ["O", 0.633, 0.1248, 0.7383], ["N", 0.8563, 0.7628, 0.6697], ["Ga", 0.3091, 0.4181, 0.8175], ["O", 0.791, 0.794, 0.7842], ["O", 0.4355, 0.9132, 0.8134], ["O", 0.2319, 0.3028, 0.6876], ["O", 0.2191, 0.0105, 0.7926], ["O", 0.9283, 0.2325, 0.8678], ["O", 0.6216, 0.6629, 0.8115], ["Ga", 0.6738, 0.2069, 0.7895], ["Ga", 0.8243, 0.9569, 0.7899], ["O", 0.8848, 0.0309, 0.5886], ["O", 0.3896, 0.3431, 0.4579], ["O", 0.5054, 0.1663, 0.9544], ["O", 0.8717, 0.7847, 0.5789], ["O", 0.9634, 0.5496, 0.6156], ["N", 0.5284, 0.0084, 0.5092], ["O", 0.4826, 0.3107, 0.7528], ["Ga", 0.0211, 0.2732, 0.4892], ["O", 0.6808, 0.6762, 0.63], ["N", 0.6376, 0.7776, 0.716], ["O", 0.2472, 0.7648, 0.5064], ["Ga", 0.1368, 0.1169, 0.5623], ["N", 0.5525, 0.1497, 0.8206], ["N", 0.838, 0.9954, 0.7311], ["O", 0.2952, 0.2726, 0.7982], ["Ga", 0.9924, 0.6977, 0.5981], ["Ga", 0.4599, 0.3656, 0.5066], ["O", 0.3075, 0.8645, 0.8918], ["Ga", 0.3436, 0.8082, 0.8405], ["N", 0.104, 0.853, 0.7216], ["O", 0.3578, 0.4276, 0.5429], ["Ga", 0.7173, 0.769, 0.8395], ["O", 0.4448, 0.4967, 0.8079], ["Ga", 0.0295, 0.5055, 0.6655], ["N", 0.2161, 0.7714, 0.8134], ["Ga", 0.0333, 0.6388, 0.5087], ["Ga", 0.6119, 0.8857, 0.5314], ["Ga", 0.1685, 0.4464, 0.8941], ["Ga", 0.8137, 0.1288, 0.8614], ["O", 0.0899, 0.7386, 0.6373], ["O", 0.54, 0.581, 0.571], ["Ga", 0.511, 0.8468, 0.6939], ["O", 0.7319, 0.5998, 0.4951], ["Ga", 0.863, 0.3317, 0.6521], ["Ga", 0.0108, 0.9959, 0.7292], ["N", 0.8947, 0.3639, 0.469], ["Ga", 0.3918, 0.1175, 0.9148], ["O", 0.7423, 0.9532, 0.65], ["O", 0.5042, 0.2298, 0.5283], ["Ga", 0.9758, 0.4274, 0.5788], ["O", 0.1101, 0.6001, 0.4642], ["N", 0.087, 0.5813, 0.8755], ["O", 0.3795, 0.8647, 0.7263], ["Ga", 0.4346, 0.1979, 0.7901], ["O", 0.7714, 0.2901, 0.746], ["Ga", 0.2093, 0.155, 0.7693], ["N", 0.8898, 0.3909, 0.9696], ["Ga", 0.5897, 0.6037, 0.5207], ["O", 0.6986, 0.4024, 0.5364], ["O", 0.105, 0.1311, 0.7253], ["O", 0.6253, 0.5117, 0.7391], ["Ga", 0.874, 0.0475, 0.6414], ["O", 0.1113, 0.0442, 0.8743], ["O", 0.6873, 0.5899, 0.9614], ["O", 0.5266, 0.7559, 0.5171], ["O", 0.4991, 0.716, 0.9444], ["Ga", 0.6199, 0.1122, 0.921], ["Ga", 0.7874, 0.6182, 0.6669], ["O", 0.389, 0.2492, 0.8874], ["O", 0.8204, 0.43, 0.8862], ["Ga", 0.7752, 0.4433, 0.7331], ["N", 0.5589, 0.4822, 0.8868], ["Ga", 0.4357, 0.4526, 0.5923], ["O", 0.9741, 0.4427, 0.8196], ["O", 0.9331, 0.99, 0.5063], ["N", 0.4492, 0.0617, 0.6015], ["Ga", 0.5147, 0.5915, 0.8458], ["O", 0.6431, 0.1517, 0.4531], ["Ga", 0.8672, 0.298, 0.9174], ["Ga", 0.0687, 0.6881, 0.9169], ["O", 0.5345, 0.9966, 0.6759], ["Ga", 0.3909, 0.8331, 0.5057], ["Ga", 0.778, 0.1452, 0.7198], ["O", 0.6467, 0.8936, 0.5853], ["O", 0.934, 0.7487, 0.4902], ["O", 0.4017, 0.5724, 0.627], ["Ga", 0.7639, 0.8712, 0.7034], ["Ga", 0.1486, 0.6343, 0.8261], ["Ga", 0.0056, 0.5007, 0.959], ["Ga", 0.0963, 0.8083, 0.7771], ["Ga", 0.6203, 0.1416, 0.5058], ["N", 0.0015, 0.9799, 0.6651], ["O", 0.9938, 0.1997, 0.9409], ["O", 0.6837, 0.922, 0.8293], ["O", 0.0841, 0.7107, 0.5543], ["Ga", 0.498, 0.1138, 0.7105], ["O", 0.0927, 0.5502, 0.7132], ["O", 0.3112, 0.4647, 0.8714], ["O", 0.283, 0.6963, 0.6825], ["Ga", 0.13, 0.0088, 0.6347], ["O", 0.0845, 0.8371, 0.9286], ["Ga", 0.0871, 0.2806, 0.7095], ["Ga", 0.3735, 0.9127, 0.6122], ["N", 0.1443, 0.4246, 0.948], ["N", 0.2398, 0.0818, 0.9359], ["Ga", 0.6655, 0.6687, 0.7563], ["N", 0.8477, 0.8305, 0.9656], ["Ga", 0.549, 0.001, 0.8396], ["O", 0.2922, 0.77, 0.5947], ["Ga", 0.8106, 0.4611, 0.5067], ["Ga", 0.8818, 0.8516, 0.5274], ["Ga", 0.1996, 0.829, 0.5552], ["O", 0.7287, 0.7839, 0.8969], ["Ga", 0.8868, 0.6725, 0.7909], ["O", 0.3435, 0.3208, 0.6119], ["N", 0.0366, 0.6557, 0.7846], ["O", 0.7977, 0.1159, 0.8064], ["O", 0.3639, 0.4804, 0.7186], ["Ga", 0.9223, 0.5346, 0.8645], ["N", 0.5069, 0.0034, 0.8966], ["O", 0.2692, 0.1729, 0.5396], ["Ga", 0.7594, 0.8168, 0.6178], ["O", 0.7482, 0.1777, 0.5349], ["O", 0.0887, 0.1593, 0.4588], ["Ga", 0.6037, 0.0197, 0.6213], ["Ga", 0.4137, 0.0814, 0.5459], ["O", 0.1241, 0.3698, 0.5818], ["O", 0.0239, 0.3575, 0.7492], ["O", 0.1589, 0.3479, 0.4941], ["Ga", 0.0782, 0.0287, 0.8216], ["Ga", 0.247, 0.8419, 0.6975], ["Ga", 0.0563, 0.4988, 0.7683], ["O", 0.6488, 0.17, 0.6126], ["Ga", 0.1963, 0.312, 0.6315], ["O", 0.8691, 0.9924, 0.8767], ["O", 0.0115, 0.1939, 0.5386], ["Ga", 0.2449, 0.5502, 0.699], ["O", 0.0781, 0.1789, 0.8031], ["Ga", 0.1176, 0.1772, 0.9074], ["Ga", 0.2569, 0.6558, 0.6295], ["N", 0.8377, 0.4708, 0.6805], ["O", 0.1337, 0.3042, 0.873], ["Ga", 0.4798, 0.223, 0.6208], ["O", 0.8122, 0.5892, 0.7525], ["O", 0.0881, 0.6383, 0.9716], ["O", 0.1869, 0.5154, 0.6449], ["N", 0.9913, 0.9374, 0.789], ["Ga", 0.5531, 0.4299, 0.7769], ["Ga", 0.3571, 0.9632, 0.7699], ["O", 0.3932, 0.8966, 0.9719], ["O", 0.1291, 0.9634, 0.5767], ["O", 0.1484, 0.1582, 0.6165], ["O", 0.8398, 0.6525, 0.8429], ["O", 0.8533, 0.3359, 0.597], ["O", 0.7406, 0.8531, 0.5038], ["O", 0.4709, 0.2368, 0.6765], ["Ga", 0.6929, 0.2932, 0.5763], ["Ga", 0.0222, 0.2985, 0.8309], ["Ga", 0.2328, 0.3354, 0.5424], ["Ga", 0.809, 0.9155, 0.9168], ["Ga", 0.5442, 0.5622, 0.9383], ["Ga", 0.3839, 0.3339, 0.7073], ["O", 0.3804, 0.8664, 0.4532], ["O", 0.6593, 0.3624, 0.8129], ["N", 0.4325, 0.4438, 0.9582], ["O", 0.4503, 0.7192, 0.8654], ["O", 0.8389, 0.1846, 0.6697], ["Ga", 0.4479, 0.8556, 0.9186], ["O", 0.5563, 0.3547, 0.6009], ["Ga", 0.0078, 0.8161, 0.6763], ["O", 0.2617, 0.939, 0.6525], ["Ga", 0.6773, 0.3732, 0.8692], ["Ga", 0.4232, 0.3903, 0.9027], ["O", 0.7197, 0.0178, 0.9467]]}, "definitions": "The barrier for holes is the channel's valence edge less the insulator's, and that for electrons is the insulator's conduction edge less the channel's. By our own rule, the glass's valence edge passes over one filled level for every 20 anions, which in oxides usually puts it 0.2 to 0.7 eV under the highest, and with nitrogen can put it further. Its conduction edge passes over up to as many empty levels that are spread over fewer than ten atoms.", "run_times": ["r²SCAN and HSE06 on the channel's crystal in our DFT code (8 atoms): 28 s on 16 vCPUs (AMD EPYC).", "melt, quench and vibrations of the glass with PET-MAD, 6 runs (130 atoms): 6,587 to 6,992 s each on 4 vCPUs (AMD EPYC).", "r²SCAN relaxation of the glass in our DFT code, 6 runs (130 atoms): 190 to 612 s each on 16 vCPUs (AMD EPYC, Intel Xeon).", "levels of the glass in our DFT code, once with HSE06 and twice with dielectric-dependent PBE0, 6 runs (130 atoms): 542 to 1,882 s each on 16 vCPUs (AMD EPYC, Intel Xeon).", "melt and quench of the insulator on the channel with PET-MAD, 10 runs (276 atoms): 729 to 1,664 s each on 16 vCPUs (AMD EPYC, Intel Xeon).", "r²SCAN relaxation of the stack in our DFT code, 10 runs (276 atoms): 259 to 909 s each on 16 vCPUs (AMD EPYC, Intel Xeon)."]}